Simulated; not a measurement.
{"formula": "YMgAg", "space_group": "P-62m", "property": "dilute substitutional solute", "of": {"solute": "P"}, "method": {"name": "r²SCAN supercell, relaxed in a fixed cell and corrected for its strain", "program": "dft", "known_error": "In pure non-magnetic metals, plain r²SCAN missed 22 measured heats of solution by 0.13 eV on average and up to 0.5, 32 changes of volume by 0.6 Å³ and up to 3.8, with transition metals' the worst, and 18 bindings with a vacancy by 0.07 eV and up to 0.2, and all three heats at saturation were 0.3 to 0.7 eV too high; no compound was checked."}, "notes": ["One atom of P took the place of one of Ag or Mg or Y in a supercell of 54 atoms that repeats every 11.3 Å, and the atoms were relaxed in the fixed cell. Each of four unlike sites was calculated.", "An element's sites are numbered in the order in which the structure lists them."], "structure": {"cell": {"a": 7.633, "c": 4.187}, "sites": [["Y", "3f", 0.4136, 0, 0], ["Mg", "3g", 0.7563, 0, 0.5], ["Ag", "1a", 0, 0, 0], ["Ag", "2d", "1/3", "2/3", 0.5]], "relaxed_in": "r²SCAN", "starting_structure": "a measured one from the Crystallography Open Database"}, "values": {"replaces": "Ag", "site": ["Ag", "2d", "1/3", "2/3", 0.5], "heat_of_solution_from_its_element_eV": -3.03, "chemical_potential_of_the_replaced_atom_for_that_heat_from_its_element_eV": -0.63, "heat_of_solution_at_saturation_eV": 0.53, "change_of_volume_Å3_per_solute_atom": -12.0}, "ground_state": {"method": "r²SCAN", "program": "dft", "energy_above_hull_meV_per_atom": 0, "magnetic_order": "none"}, "notes_on_the_results": {"notes": ["Its heat of solution on Ag2 is −3.03 eV, counted from black P (space group Cmce; measured enthalpies usually start from red P or else from white P, which lies higher), so dissolving it gives off heat. That is for the growth of the host that favours the solute most, with a chemical potential, counted from the element at 0 K, of −0.63 eV for Ag, in equilibrium with solid YMg from the Materials Project. The heat would be −2.33 eV on Ag1, −1.04 eV on Mg and 0.73 eV on Y, in the growth that favours each. So those differences needn't be site preferences. The P prefers the site of Ag2 to that of Mg by 1.99 eV where the host is grown poorest in Ag, the site of Ag2 to that of Mg by 2.00 eV where it is poorest in Mg, and the site of Ag2 to that of Mg by 1.78 eV where it is poorest in Y. At saturation the heat on Ag2 is 0.53 eV, with chemical potentials, counted from the elements at 0 K, of −3.31 eV for P and −0.38 eV for Ag, in equilibrium with solid YP from the Materials Project and solid Y₅Mg₁₆Ag₅ (structure by analogy). That heat depends on how stable solid Y₅Mg₁₆Ag₅ really is, for which only a predicted structure was used. The higher the heat at saturation, the less dissolves.", "With the P on Ag2, relaxing moves the nearest atoms: 3 Mg by 0.04 Å inwards; 6 Y by 0.05 Å inwards. The P stays on the site, and as nearest neighbours has 3 Mg at 2.91 Å and 6 Y at 3.06 Å. By the cell's stress and the host's bulk modulus, each atom of P would shrink the crystal by 12.0 Å³, or 51% of a mean atom's volume. For the fixed cell's strain, 0.01 eV has been taken off its energy there. This state has no moments, and no run started with one on the solute.", "On Ag1 the P would change the volume by −8.0 Å³, and has 6 Mg at 2.76 Å and 3 Y at 3.08 Å. On Mg it would change the volume by −12.2 Å³, and has 4 Ag at 2.85 to 2.91 Å, 6 Y at 3.11 to 3.36 Å and 2 Mg at 3.40 Å. On Y it would change the volume by −1.2 Å³, ends 1.45 Å off the site, and has 2 Ag at 2.54 Å, 3 Mg at 2.64 to 2.74 Å and 1 Y at 2.87 Å.", "No site between the atoms was calculated. Each cell was relaxed again after the P had been pushed 0.3 Å off its place, so that no symmetry could hold it. That gained no more than 0.02 eV. A lower form may still have been missed. Zero-point motion and the entropy of vibrations are left out."]}, "run_times": {"this_property": ["Choice of a supercell: 4 s on 16 vCPUs (AMD EPYC).", "r²SCAN single point, 3 runs (9 atoms, 750 k-points): 35 to 39 s each on 4 vCPUs (AMD EPYC), summing to 1.8 min.", "r²SCAN single point, 8 runs (54 atoms): from 79 s (5×5×5 k-mesh) to 3.7 min (3×3×3 k-mesh, spin-polarised) on 16 vCPUs (AMD EPYC), summing to 20 min.", "r²SCAN relaxation in a fixed cell, 12 runs (54 atoms, 3×3×3 k-mesh): from 35 s (5 steps) to 3.4 min (11 steps) on 16 vCPUs (AMD EPYC), summing to 18 min.", "Together these used 10 vCPU-hours.", "Its runs, timed or not, include those on the perfect crystal, but not any shared ones behind its elements' energies and its competing phases."]}}